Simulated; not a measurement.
{"formula": "La4Rh3Bi8", "space_group": "P-4m2", "property": "relaxed structure and formation energy", "method": {"name": "r²SCAN+rVV10", "program": "our DFT code", "known_error": "On compounds with a large volume per atom in our tests, it missed measured formation enthalpies by 0.06 eV per atom and volumes by 1.7% on average. Its competing phases and elements may have used any of our builds. Put on one zero, their energies agreed within 0.13 meV per atom in nine of ten, but about one magnetic run in fifty ended in another state."}, "notes": ["A learned potential took the relaxation's first steps, and DFT finished it. No distortion of lower symmetry was looked for, except any that an order of spins or orbitals brings, so the crystal may be unstable against one.", "The values with spin–orbit coupling rest on a further run, with no atom moved and the spins started along c. All the others leave it out. In our tests on six compounds, our DFT code and VASP differed by 0.01 eV per atom on average in the coupling's effect on the formation energy.", "The hull is built from a list of measured and predicted phases of these elements, in the same method. Most of those were relaxed by a learned potential and then loosely by DFT, which in a few left the potential's cell as it was.", "In our tests the cohesive energies of 22 transition metals missed by 0.4 eV per atom on average, and a compound carries its elements' errors in proportion.", "Without spin–orbit coupling, which lowers free atoms of Tl, Pb, Bi and Po, the cohesive energy is too high.", "The states at the Fermi level are averaged over about 0.1 eV.", "A label such as La1 counts that element's sites, in the structure's order.", "The formation energy is relative to double hcp La, fcc Rh and rhombohedral Bi.", "Our list of phases has no other structure of this formula, so none was compared.", "The magnetic orders were compared without spin–orbit coupling, which is strong on Rh, and can change which is lowest."], "caution": "Some of these results are doubtful; see the notes after them.", "structure": {"cell": {"a": 4.613, "c": 19.88}, "sites": [["La", "2g", 0, 0.5, 0.1186], ["La", "2g", 0, 0.5, 0.6142], ["Rh", "1a", 0, 0, 0], ["Rh", "1b", 0.5, 0.5, 0], ["Rh", "1c", 0.5, 0.5, 0.5], ["Bi", "2e", 0, 0, 0.2517], ["Bi", "2f", 0.5, 0.5, 0.2524], ["Bi", "2g", 0, 0.5, 0.4329], ["Bi", "2g", 0, 0.5, 0.9246]], "relaxed_in": "r²SCAN+rVV10", "before_relaxation": {"source": "a calculated one from the Alexandria database", "space_group": "P-4m2", "cell": {"a": 4.68, "c": 19.713}, "sites": [["La", "2g", 0, 0.5, 0.1163], ["La", "2g", 0, 0.5, 0.6124], ["Rh", "1a", 0, 0, 0], ["Rh", "1b", 0.5, 0.5, 0], ["Rh", "1c", 0.5, 0.5, 0.5], ["Bi", "2e", 0, 0, 0.2523], ["Bi", "2f", 0.5, 0.5, 0.2522], ["Bi", "2g", 0, 0.5, 0.4297], ["Bi", "2g", 0, 0.5, 0.9221]]}}, "values": {"formation_energy_eV_per_atom": -0.746, "energy_above_hull_meV_per_atom": 50, "cohesive_energy_eV_per_atom": 4.4, "band_gap_eV": 0.0, "states_at_fermi_level_per_eV_per_atom": 0.71, "unenhanced_sommerfeld_coefficient_mJ_per_K2_per_mol_of_atoms": 1.68, "density_g_per_cm3": 9.96, "volume_Å3_per_atom": 28.2, "magnetic_order": "ferromagnetic", "kind_of_order_is_decided_in_this_method": false, "net_moment_μB_per_formula_unit": 0.87, "formation_energy_with_spin_orbit_eV_per_atom": -0.732, "band_gap_with_spin_orbit_eV": 0.0, "states_at_fermi_level_with_spin_orbit_per_eV_per_atom": 0.69, "dimensions_of_bonding": 3, "is_polar": false, "nearest_neighbours_Å": {"Rh–Bi": 2.66, "La–Rh": 3.24, "Bi–Bi": 3.26}, "neighbours": {"La1": "4 Rh at 3.30 Å and 8 Bi (4 at 3.37, 2 at 3.51 and 2 at 3.52 Å) [1 more Bi at 3.86 Å]", "La2": "2 Rh at 3.24 Å and 9 Bi at 3.39 to 3.60 Å", "Rh1 and Rh2": "4 Bi at 2.75 Å, 4 Rh at 3.26 Å and 4 La at 3.30 Å", "Rh3": "4 Bi at 2.66 Å and 4 La at 3.24 Å", "Bi1 and Bi2": "4 Bi at 3.26 Å and 4 La at 3.51 to 3.53 Å", "Bi3": "2 Rh at 2.66 Å (120° apart) and 5 La (4 at 3.39 and 1 at 3.60 Å)", "Bi4": "4 Rh at 2.75 Å and 4 La at 3.37 Å [1 more La at 3.86 Å]"}, "lowest_mixture_of_other_formulas": [{"formula": "LaBi", "space_group": "Fm-3m", "share_of_atoms": 0.533, "formation_energy_eV_per_atom": -1.305, "structure_is_from": "the Materials Project"}, {"formula": "RhBi", "space_group": "P6_3/mmc", "share_of_atoms": 0.267, "formation_energy_eV_per_atom": -0.202, "structure_is_from": "the Materials Project"}, {"formula": "RhBi2", "space_group": "P2_1/c", "share_of_atoms": 0.2, "formation_energy_eV_per_atom": -0.232, "structure_is_from": "the Materials Project"}], "energy_above_that_mixture_meV_per_atom": 50}, "notes_on_the_results": {"notes": ["Another state ties with parallel spins, which are shown by convention.", "The relaxed crystal is itself among the listed phases, one from Alexandria.", "The magnetic order is undecided, since the lowest states are too close to rank with confidence. DFT often gives a metal weak moments that the real one lacks, so this one's may not be real."]}, "run_times": {"relaxation_and_ground_state": ["The learned potential PET-MAD, first guess at the structure, which DFT may not use (15 atoms): 18 s on 4 vCPUs (AMD EPYC).", "Our DFT code, r²SCAN+rVV10 single point, 2 runs (15 atoms): 46 s (72 k-points, light settings) and 57 s (32 k-points, spin-polarised) on 4 vCPUs (Intel Xeon).", "Our DFT code, r²SCAN+rVV10 single point, 11 runs (spin-polarised): from 14 s (15 atoms, 128 k-points, light settings) to 3.9 min (30 atoms, 36 k-points, light settings) on 16 vCPUs, summing to 17 min.", "Our DFT code, r²SCAN+rVV10 relaxation, 3 runs (spin-polarised): from 60 s (15 atoms, 98 k-points, 6 steps) to 6.2 min (30 atoms, 128 k-points, 5 steps) on 16 vCPUs (Intel Xeon), summing to 9.2 min.", "Our DFT code, r²SCAN+rVV10 single point, 4 runs (spin-polarised, light settings): from 2.0 min (15 atoms, 72 k-points) to 8.6 min (30 atoms, 36 k-points) on 16 vCPUs, summing to 19 min.", "Our DFT code, r²SCAN+rVV10 single point with band energies (15 atoms, 256 k-points, bands at 75 k-points, spin-polarised): 62 s on 16 vCPUs (AMD EPYC).", "Our DFT code, r²SCAN+rVV10 single point with density of states (15 atoms, 50 k-points, 400-point k-mesh for the density of states, spin-polarised): 63 s on 16 vCPUs (Intel Xeon).", "Our DFT code, r²SCAN+rVV10+SOC single point with density of states (15 atoms, 50 k-points, 400-point k-mesh for the density of states): 2.5 min on 16 vCPUs (Intel Xeon).", "Together these used 13 vCPU-hours."]}}